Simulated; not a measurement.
{"formula": "Tl3In4GaI8", "space_group": "R-3m", "property": "relaxed structure and formation energy", "method": {"name": "r²SCAN+rVV10", "program": "our DFT code"}, "notes": ["A learned potential took the relaxation's first steps, and DFT finished it. No distortion of lower symmetry was looked for, except any that an order of spins or orbitals brings, so the crystal may be unstable against one.", "The values with spin–orbit coupling rest on a further run, with no atom moved. All the others leave it out. In our tests on six compounds, our DFT code and VASP differed by 0.01 eV per atom on average in the coupling's effect on the formation energy.", "The hull is built from a list of measured and predicted phases of these elements, in the same method. Most of those were relaxed by a learned potential and then loosely by DFT, which in a few left the potential's cell as it was.", "Without spin–orbit coupling, which lowers free atoms of Tl, Pb, Bi and Po, the cohesive energy is too high.", "A label such as In1 counts that element's sites, in the structure's order.", "The formation energy is relative to hcp Tl, fcc In, α-Ga and solid I₂.", "Our list of phases has no other structure of this formula, so none was compared.", "Without spin–orbit coupling, the gap in r²SCAN+rVV10 of a halide of Tl or Pb is typically about 10% too narrow.", "With spin–orbit coupling a gap in r²SCAN+rVV10 is usually too narrow, so it needn't be nearer the real one than the gap without."], "caution": "Some of these results are doubtful; see the notes after them.", "values": {"formation_energy_eV_per_atom": -0.522, "energy_above_hull_meV_per_atom": 65, "cohesive_energy_eV_per_atom": 2.54, "band_gap_eV": 1.54, "density_g_per_cm3": 5.52, "volume_Å3_per_atom": 40.54, "magnetic_order": "none", "formation_energy_with_spin_orbit_eV_per_atom": -0.482, "band_gap_with_spin_orbit_eV": 1.37, "dimensions_of_bonding": 3, "is_polar": false, "nearest_neighbours_Å": {"Ga–I": 3.36, "In–I": 3.42, "Tl–I": 3.45}, "neighbours": {"Tl": "6 I at 3.45 Å [TlI₆ octahedron]", "In1": "6 I at 3.52 Å [InI₆ octahedron]", "In2": "6 I at 3.42 Å [InI₆ octahedron]", "Ga": "6 I at 3.36 Å [GaI₆ octahedron]", "I1": "3 In at 3.42 Å and 3 Tl at 3.45 Å", "I2": "1 Ga at 3.36 Å, 3 In (2 at 3.42 and 1 at 3.52 Å) and 2 Tl at 3.45 Å"}, "lowest_mixture_of_other_formulas": [{"formula": "InI", "space_group": "Cmcm", "share_of_atoms": 0.5, "formation_energy_eV_per_atom": -0.522, "structure_is_from": "the Materials Project"}, {"formula": "TlI", "space_group": "Cmcm", "share_of_atoms": 0.312, "formation_energy_eV_per_atom": -0.724, "structure_is_from": "the Materials Project"}, {"formula": "TlGaI3", "space_group": "P2_1/c", "share_of_atoms": 0.156, "formation_energy_eV_per_atom": -0.645, "structure_is_from": "Alexandria"}, {"formula": "Ga", "share_of_atoms": 0.031}], "energy_above_that_mixture_meV_per_atom": 65}, "structure": {"cell": {"a": 9.72, "c": 23.781}, "sites": [["Tl", "9d", 0.5, 0, 0.5], ["In", "3a", 0, 0, 0], ["In", "9e", 0.5, 0, 0], ["Ga", "3b", 0, 0, 0.5], ["I", "6c", 0, 0, 0.2511], ["I", "18h", 0.1621, 0.8379, 0.5821]], "relaxed_in": "r²SCAN+rVV10", "before_relaxation": {"source": "a calculated one from the Alexandria database", "space_group": "R-3m", "cell": {"a": 9.911, "c": 24.253}, "sites": [["Tl", "9d", 0.5, 0, 0.5], ["In", "3a", 0, 0, 0], ["In", "9e", 0.5, 0, 0], ["Ga", "3b", 0, 0, 0.5], ["I", "6c", 0, 0, 0.2512], ["I", "18h", 0.1622, 0.8378, 0.5822]]}}, "notes_on_the_results": {"notes": ["Through its 6 I, Tl shares edges with 4 Tl, 6 In and 2 Ga, and corners with 6 In. Through its 6 I, In1 shares edges with 6 Tl and 6 In, and corners with 6 Ga. Through its 6 I, In2 shares edges with 4 Tl, 6 In and 2 Ga, and corners with 6 Tl. Through its 6 I, Ga shares edges with 6 Tl and 6 In, and corners with 6 In.", "No moments survive from a start with parallel spins.", "Whether the band gap is direct is left open, since the calculated cell is nearly 4 copies of a smaller one, whose bands it folds together."], "on_the_method": {"known_error": "On compounds with a large volume per atom in our tests, it missed measured formation enthalpies by 0.06 eV per atom and volumes by 1.7% on average. Its competing phases and elements may have used any of our builds. Put on one zero, their energies agreed within 0.13 meV per atom in nine of ten, but about one magnetic run in fifty ended in another state."}}, "run_times": {"relaxation_and_ground_state": ["The learned potential PET-MAD, first guess at the structure, which DFT may not use (16 atoms): 13 s on 4 vCPUs (AMD EPYC).", "Our DFT code, r²SCAN+rVV10 single point, 2 runs (16 atoms): 14 s (2×2×2 k-mesh) and 27 s (16 k-points, spin-polarised) on 4 vCPUs (Intel Xeon).", "Our DFT code, r²SCAN+rVV10 relaxation, 2 runs (16 atoms): 13 s (16 k-points, 5 steps) and 13 s (4×4×4 k-mesh, 3 steps) on 16 vCPUs (Intel Xeon).", "Our DFT code, r²SCAN+rVV10 single point with band energies (16 atoms, 16 k-points, bands at 30 k-points): 15 s on 16 vCPUs (Intel Xeon).", "Our DFT code, r²SCAN+rVV10 single point with band energies (16 atoms, 16 k-points, bands at 4 k-points): 21 s on 4 vCPUs (Intel Xeon).", "Our DFT code, r²SCAN+rVV10+SOC single point with band energies, 2 runs (16 atoms, 2×2×2 k-mesh): 23 s (with a search for the band edges over many further k-points) and 33 s (bands at 8 k-points) on 16 vCPUs (Intel Xeon).", "Together these used 31 vCPU-minutes."]}}